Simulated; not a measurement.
{"formula": "CsCoTiSe3", "space_group": "P2_1/m", "property": "relaxed structure and formation energy", "method": {"name": "r²SCAN+rVV10", "program": "dft"}, "notes": ["A learned potential took the relaxation's first steps, and DFT finished it. No distortion of lower symmetry was looked for, except any that an order of spins or orbitals brings, so the crystal may be unstable against one.", "The hull is built from a list of measured and predicted phases of these elements, in the same method. Most of those were relaxed by a learned potential and then loosely by DFT, which in a few left the potential's cell as it was.", "In our tests the cohesive energies of 22 transition metals missed by 0.4 eV per atom on average, and a compound carries its elements' errors in proportion.", "A label such as Se1 counts that element's sites, in the structure's order.", "Our list of phases has no other structure of this formula, so none was compared.", "A non-collinear magnetic order, of which none was calculated, may be lower.", "r²SCAN's large moments can open a gap in a chalcogenide or pnictide of Fe, Co or Ni that is really a metal, as FeSe is, though a real gap may also be over twice as wide.", "r²SCAN+rVV10 can choose the wrong magnetic order, or give one to a crystal that really has none.", "r²SCAN puts the magnetic metals Cr, Fe and Co too low in energy beside many of their compounds, so this crystal's energy above the hull may be too high."], "caution": "Some of these results are doubtful; see the notes after them.", "values": {"formation_energy_eV_per_atom": -1.129, "energy_above_hull_meV_per_atom": 9, "cohesive_energy_eV_per_atom": 4.26, "band_gap_eV": 0.38, "gap_is_direct": false, "least_direct_gap_eV": 0.5, "density_g_per_cm3": 5.22, "volume_Å3_per_atom": 25.26, "magnetic_order": "antiferromagnetic", "kind_of_order_is_decided_in_this_method": true, "net_moment_μB_per_formula_unit": 0.0, "dimensions_of_bonding": 3, "is_polar": false, "nearest_neighbours_Å": {"Co–Se": 2.37, "Ti–Se": 2.52, "Cs–Se": 3.48}, "neighbours": {"Cs": "8 Se (7 at 3.48 to 3.62 and 1 at 4.34 Å), 2 Cs at 3.74 Å and 2 Co at 4.19 Å [3 more Se at 5.20 to 5.32 Å]", "Co": "4 Se (1 at 2.37, 2 at 2.44 and 1 at 2.45 Å), 2 Co at 2.73 Å and 2 Ti at 2.95 Å [CoSe₄ tetrahedron, angles 100 to 112°]", "Ti": "6 Se at 2.52 to 2.63 Å and 2 Co at 2.95 Å [TiSe₆ octahedron, angles 81 to 102°]", "Se1": "3 Ti (2 at 2.61 and 1 at 2.63 Å) and 2 Cs at 3.48 Å", "Se2": "3 Co (2 at 2.44 and 1 at 2.45 Å), 1 Ti at 2.52 Å and 3 Cs (2 at 3.62 and 1 at 4.34 Å)", "Se3": "1 Co at 2.37 Å, 2 Ti at 2.59 Å and 3 Cs (2 at 3.57 and 1 at 3.61 Å)"}, "shortest_distances_of_other_pairs_Å": {"Ti–Ti": 3.74}, "lowest_mixture_of_other_formulas": [{"formula": "Cs2TiSe3", "space_group": "Cmcm", "share_of_atoms": 0.5, "formation_energy_eV_per_atom": -1.516, "structure_is_by_analogy": true}, {"formula": "CoTi4Se8", "space_group": "C2/m", "share_of_atoms": 0.271, "formation_energy_eV_per_atom": -1.213, "structure_is_by_analogy": true}, {"formula": "Co3Se4", "space_group": "Fd-3m", "share_of_atoms": 0.146, "formation_energy_eV_per_atom": -0.346, "structure_is_from": "the Materials Project"}, {"formula": "Co", "share_of_atoms": 0.083}], "energy_above_that_mixture_meV_per_atom": 9}, "structure": {"cell": {"a": 9.114, "b": 3.745, "c": 9.983, "beta": 117.19}, "sites": [["Cs", "2e", 0.013, 0.25, 0.2623], ["Co", "2e", 0.5307, 0.25, 0.6093], ["Ti", "2e", 0.4681, 0.25, 0.1614], ["Se", "2e", 0.3479, 0.25, 0.8663], ["Se", "2e", 0.6593, 0.25, 0.4406], ["Se", "2e", 0.7386, 0.25, 0.8628]], "relaxed_in": "r²SCAN+rVV10", "before_relaxation": {"source": "a calculated one from the Alexandria database", "space_group": "P2_1/m", "cell": {"a": 9.382, "b": 3.716, "c": 9.969, "beta": 117.16}, "sites": [["Cs", "2e", 0.0144, 0.25, 0.2522], ["Co", "2e", 0.5165, 0.25, 0.6006], ["Ti", "2e", 0.4733, 0.25, 0.1657], ["Se", "2e", 0.3451, 0.25, 0.865], ["Se", "2e", 0.6579, 0.25, 0.4515], ["Se", "2e", 0.7252, 0.25, 0.8532]]}}, "notes_on_the_results": {"notes": ["Through its 4 Se, Co shares edges with 2 Co and 2 Ti, and corners with 2 Co (Co–Se–Co 100°) and 1 Ti. Through its 6 Se, Ti shares edges with 2 Co and 4 Ti, and a corner with 1 Co. That count leaves out Cs.", "The formation energy is relative to bcc Cs, ferromagnetic fcc Co (lower in r²SCAN+rVV10 than its usual form), ω-Ti (lower in r²SCAN+rVV10 than its usual form) and trigonal Se.", "Against the structure on which the magnetic orders were first compared, the lowest one's relaxation strains the crystal by up to 1.1% and shifts atoms by up to 0.12 Å.", "The band gap is indirect, from a point near k = (0.03, 0.07, −0.01) to the zone-boundary point k = (0, 0, 0.5). The least direct gap lies at a point near k = (0.01, 0, −0.08). Here k is in the reciprocal axes of the conventional cell."], "on_the_method": {"known_error": "On compounds with a large volume per atom in our tests, it missed measured formation enthalpies by 0.06 eV per atom and volumes by 1.7% on average. Its competing phases and elements may have used any of our builds. Put on one zero, their energies agreed within 0.13 meV per atom in nine of ten, but about one magnetic run in fifty ended in another state."}}, "run_times": {"relaxation_and_ground_state": ["The learned potential PET-OMat, first guess at the structure, which DFT may not use (12 atoms): 8 s on 4 vCPUs (AMD EPYC).", "r²SCAN+rVV10 single point (12 atoms, 32 k-points, spin-polarised): 35 s on 4 vCPUs (Intel Xeon).", "r²SCAN+rVV10 single point, 16 runs: from 14 s (12 atoms, 120 k-points, light settings) to 2.1 min (24 atoms, 72 k-points, spin-polarised) on 16 vCPUs (Intel Xeon), summing to 10 min.", "r²SCAN+rVV10 relaxation, 3 runs (spin-polarised): from 37 s (12 atoms, 72 k-points, 6 steps) to 3.4 min (24 atoms, 36 k-points, 7 steps) on 16 vCPUs (Intel Xeon), summing to 5.2 min.", "r²SCAN+rVV10 single point with band energies, 3 runs (12 atoms, 144 k-points, spin-polarised): from 31 s (bands at 26 k-points) to 66 s (bands at 149 k-points) on 16 vCPUs (Intel Xeon), summing to 2.4 min.", "Together these used 4.8 vCPU-hours."]}}